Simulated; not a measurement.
{"formula": "Mg4HfPd15", "space_group": "P4/mmm", "property": "plasma frequency and Fermi velocity", "method": {"name": "r²SCAN", "program": "The DFT code and BoltzTraP2 26.3.1", "known_error": "In our tests on 28 metals, its plasma frequencies missed the measured ones by 13% in the median and were mostly too high, most of all in the magnets Fe and FeSn, at 1.7 and 2.6 times the measured."}, "notes": ["BoltzTraP2 interpolated the bands from 17019 irreducible k-points. The sums over the Fermi surface are at 300 K, without spin–orbit coupling. The plasma frequency is Drude's, unscreened. All electrons are taken to have one mean free path λ, which isn't calculated. Correlations that make electrons heavier are left out."], "values": {"plasma_frequency_eV": 4.39, "rms_fermi_velocity_1e5_m_per_s": 3.81, "resistivity_times_mean_free_path_1e-16_ohm_m2": 12.2, "lowest_plasma_frequency_eV": 3.8, "highest_plasma_frequency_eV": 4.66, "resistivity_times_mean_free_path_along_best_axis_1e-16_ohm_m2": 10.8, "resistivity_times_mean_free_path_along_worst_axis_1e-16_ohm_m2": 16.6}, "structure": {"cell": {"a": 3.955, "c": 19.613}, "sites": [["Mg", "2g", 0, 0, 0.2022], ["Mg", "2g", 0, 0, 0.4001], ["Hf", "1a", 0, 0, 0], ["Pd", "1c", 0.5, 0.5, 0], ["Pd", "2e", 0, 0.5, 0.5], ["Pd", "2h", 0.5, 0.5, 0.2015], ["Pd", "2h", 0.5, 0.5, 0.4012], ["Pd", "4i", 0, 0.5, 0.1005], ["Pd", "4i", 0, 0.5, 0.3014]], "relaxed_in": "r²SCAN", "starting_structure": "a calculated one from the Alexandria database"}, "ground_state": {"method": "r²SCAN", "program": "dft", "energy_above_hull_meV_per_atom": 9, "magnetic_order": "none"}, "notes_on_the_results": {"notes": ["The plasma frequency is 4.66 eV in the ab plane and 3.80 along c, with a root mean square of 4.39. On their own k-mesh, these sums have 0.78 states per eV and atom at the Fermi level.", "The resistivity times λ is 10.8 × 10⁻¹⁶ Ω m² in the ab plane and 16.6 along c, with a harmonic mean of 12.2."]}, "run_times": {"this_property": ["r²SCAN single point with band energies, 71 runs (20 atoms, 144 k-points): from 12 s (bands at 84 k-points) to 2.0 min (bands at 490 k-points) on 16 vCPUs, summing to 48 min.", "BoltzTraP2, band interpolation and Boltzmann transport, 6 runs (20 atoms, 15 bands): from 4 s (84 irreducible k-points) to 61 s (3,125 irreducible k-points) on 4 vCPUs (AMD EPYC), summing to 97 s.", "BoltzTraP2, band interpolation and Boltzmann transport, 2 runs (20 atoms, 15 bands): 6.5 min (8,330 irreducible k-points) and 30 min (17,019 irreducible k-points) on 32 vCPUs (AMD EPYC).", "Together these used 33 vCPU-hours."]}}